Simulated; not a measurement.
{"formula": "NiBr3", "space_group": "R-3", "property": "magnetic ground state among collinear orders", "method": {"name": "r²SCAN+U+rVV10 (U = 2.4 eV on Ni)", "program": "dft", "known_error": "On oxides and halides with a U in our tests, it told rightly whether a magnet has a net moment or is an antiferromagnet in 158 of 184, missed measured ordered moments by 0.3 μB on average, and gave an order to 10 of 11 that really have none. Its competing phases and elements may have used any of our builds. Put on one zero, their energies agreed within 0.13 meV per atom in nine of ten, but about one magnetic run in fifty ended in another state."}, "notes": ["The moments are spins alone, and a site's is that within a sphere whose radius is about 0.4 of its atom's shortest bond.", "The polarisation is averaged over about 0.1 eV."], "caution": "Some of these results are doubtful; see the notes after them.", "structure": {"cell": {"a": 6.159, "c": 18.452}, "sites": [["Ni", "6c", 0, 0, 0.1662], ["Br", "18f", 0.0019, 0.3508, 0.4213]], "relaxed_in": "r²SCAN+U+rVV10 (U = 2.4 eV on Ni)", "starting_structure": "a calculated one, made by putting other elements into a structure from the Materials Project or the Crystallography Open Database and relaxing it with the learned potential PET-OMat"}, "values": {"magnetic_order": "ferromagnetic", "kind_of_order_is_decided_in_this_method": false, "net_moment_μB_per_formula_unit": 1.0, "magnetisation_T": 0.12, "site_moments_μB": {"Ni": 1.38, "Br": -0.09}, "spin_polarisation_at_fermi_level_percent": 100, "whole_band_gap_of_the_insulating_spin_eV": 2.35, "list_of_orders": [{"order": "parallel spins", "energy_meV_per_magnetic_atom": 0}, {"order": "spins opposed in none of the Ni–Ni pairs at 3.56 Å, all at 6.13 Å and 3/4 at 7.11 Å", "energy_meV_per_magnetic_atom": 3.1}, {"order": "spins opposed in 1/3 of the Ni–Ni pairs at 3.56 Å, none at 6.13 Å and 5/12 at 7.11 Å", "energy_meV_per_magnetic_atom": 26}, {"order": "spins opposed in 1/3 of the Ni–Ni pairs at 3.56 Å, none at 6.13 Å and 7/12 at 7.11 Å", "energy_meV_per_magnetic_atom": 28}, {"order": "spins opposed in all of the Ni–Ni pairs at 3.56 Å, none at 6.13 Å and 3/4 at 7.11 Å", "energy_meV_per_magnetic_atom": 72}]}, "ground_state": {"method": "r²SCAN+U+rVV10", "program": "dft", "energy_above_hull_meV_per_atom": 163}, "notes_on_the_results": {"notes": ["By their coarse meshes of k-points, the list's energies can be several meV off.", "The magnetic order is undecided, since the lowest states are too close to rank with confidence. One of them has opposed spins and no net moment, and the values are for another.", "This is the lowest state found from 19 collinear starts. The list's distances and energies, per Ni, are from rougher runs with fewer k-points, on the structure relaxed from parallel spins. With the two compared states relaxed and with the full k-points, the best other state lies 3.2 meV per Ni higher. The list leaves out further states, from +29 up.", "The electrons with a U may settle in several states, and this is the lowest that a search found in this cell.", "It is a half-metal, with its gap in the minority spin.", "The crystal comes out as a metal with its U, which suits insulators: a U favours moments, and an order of charges or orbitals that would open a gap can be missed."]}}